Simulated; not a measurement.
{"formula": "Sc3RuRh2Ge3", "space_group": "Amm2", "property": "Bader charges", "method": {"name": "r²SCAN, with Bader's analysis of the density", "program": "our DFT code", "known_error": "In our tests on over 100 crystals, our DFT code's and VASP's mean charges of an element differed by 0.01 e in the median, and by about 0.3 e at most, in perchlorates, where our DFT code's match a calculation with all the electrons."}, "notes": ["Sites are numbered by element in the order of the structure's list, and are given only where an element's atoms differ by 0.05 e or more.", "A Bader charge is not an oxidation state: in a salt it's usually smaller, and in an alloy it also counts how the atoms share the space.", "Our own script averages the atoms' charges, and gives any maximum of the density on a bond between two like atoms of a non-metal or metalloid to those atoms.", "Electrons between the atoms, as in an electride, count as an atom's unless the density has a maximum there."], "values": {"mean_charges_e": {"Sc": 1.6, "Ru": -0.78, "Rh": -0.89, "Ge": -0.75}, "charges_of_unlike_sites_e": {"Ge1": -0.09, "Ge2": -1.07}, "mean_basin_volumes_Å3": {"Sc": 10.6, "Ru": 19.9, "Rh": 19.9, "Ge": 18.6}}, "structure": {"cell": {"a": 3.73, "b": 11.643, "c": 6.771}, "sites": [["Sc", "2a", 0, 0, 0], ["Sc", "4d", 0, 0.2057, 0.3757], ["Ru", "2b", 0.5, 0, 0.341], ["Rh", "4e", 0.5, 0.123, 0.7075], ["Ge", "2a", 0, 0, 0.5847], ["Ge", "4e", 0.5, 0.1667, 0.084]], "relaxed_in": "r²SCAN", "starting_structure": "a calculated one from the Open Quantum Materials Database"}, "ground_state": {"method": "r²SCAN", "program": "our DFT code", "energy_above_hull_meV_per_atom": 3, "magnetic_order": "none"}, "run_times": {"this_property": ["Our DFT code, r²SCAN single point with Bader charges (9 atoms, 600 k-points): 51 s on 4 vCPUs (AMD EPYC)."]}}